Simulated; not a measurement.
{"formula": "CaZn3In", "space_group": "Cmme", "property": "plasma frequency and Fermi velocity", "method": {"name": "r²SCAN", "program": "The DFT code and BoltzTraP2 26.3.1", "known_error": "In our tests on 28 metals, its plasma frequencies missed the measured ones by 13% in the median and were mostly too high, most of all in the magnets Fe and FeSn, at 1.7 and 2.6 times the measured."}, "notes": ["BoltzTraP2 interpolated the bands from 2987 irreducible k-points. The sums over the Fermi surface are at 300 K, without spin–orbit coupling. The plasma frequency is Drude's, unscreened. All electrons are taken to have one mean free path λ, which isn't calculated. Correlations that make electrons heavier are left out."], "values": {"plasma_frequency_eV": 6.0, "rms_fermi_velocity_1e5_m_per_s": 8.7, "resistivity_times_mean_free_path_1e-16_ohm_m2": 12.5, "lowest_plasma_frequency_eV": 5.9, "highest_plasma_frequency_eV": 6.11, "resistivity_times_mean_free_path_along_best_axis_1e-16_ohm_m2": 12.0, "resistivity_times_mean_free_path_along_worst_axis_1e-16_ohm_m2": 12.8}, "structure": {"cell": {"a": 6.076, "b": 11.122, "c": 6.034}, "sites": [["Ca", "4g", 0, 0.25, 0.2552], ["Zn", "4a", 0.25, 0, 0], ["Zn", "8m", 0, 0.1404, 0.7774], ["In", "4b", 0.25, 0, 0.5]], "relaxed_in": "r²SCAN", "starting_structure": "a calculated one from the Alexandria database"}, "ground_state": {"method": "r²SCAN", "program": "dft", "energy_above_hull_meV_per_atom": 56, "magnetic_order": "none"}, "notes_on_the_results": {"notes": ["The plasma frequency is 6.11 eV along a, 5.97 along b and 5.90 along c, with a root mean square of 6.00. On their own k-mesh, these sums have 0.37 states per eV and atom at the Fermi level.", "The resistivity times λ is 12.0 × 10⁻¹⁶ Ω m² along a, 12.6 along c and 12.8 along b, with a harmonic mean of 12.5."]}, "run_times": {"this_property": ["r²SCAN single point with band energies, 10 runs (10 atoms, 240 k-points): from 10 s (bands at 72 k-points) to 40 s (bands at 1,493 k-points) on 16 vCPUs (AMD EPYC), summing to 3.8 min.", "BoltzTraP2, band interpolation and Boltzmann transport, 5 runs (10 atoms, 6 bands): from 9 s (72 irreducible k-points) to 81 s (2,987 irreducible k-points) on 4 vCPUs (AMD EPYC), summing to 2.3 min.", "Together these used 69 vCPU-minutes."]}}